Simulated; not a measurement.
{"formula": "Tl3Mg2NpSe6", "space_group": "C2/m", "property": "electric field gradients and quadrupole couplings", "method": {"name": "r²SCAN+rVV10", "program": "dft", "known_error": "In our tests on 74 crystals, none a known magnet or with a U, 83 quadrupole couplings lay typically 10% from the measured ones, but small ones can be far off, and in four salts with nearly degenerate d orbitals Fe's Mössbauer splittings were mostly 1.6 to 3 times too large."}, "notes": ["The gradients are for atoms at rest. Vzz is the tensor's principal value of largest size. A coupling is the size of eQVzz/h, for the isotope's tabulated quadrupole moment Q (Stone, IAEA, INDC(NDS)-0833, 2021). A site's number counts its element's sites in the structure's order.", "Spin–orbit coupling is left out, which can move the gradients at and beside Tl and Np. In our tests it moved some heavy elements' by next to nothing, and Bi's in Bi₂Se₃ by over half.", "We haven't compared a gradient at Tl1 and Tl2 with measurement, so the known error doesn't cover it.", "The gradients are those of the magnetic state, whose order, uneven filling of the orbitals or slight distortion can give a site a gradient or an asymmetry that the structure's symmetry forbids. Where it makes a site's atoms differ, the largest is given. An NQR line leaves out the hyperfine field of that order, which would split it.", "The remaining notes are on the crystal's structure and ground state.", "A partly filled 5f shell has several states in r²SCAN, and a calculation can end in one that is up to 0.1 eV per atom above the lowest, with another gap and another ranking of the magnetic orders.", "The ground state's moments on neptunium are the spins alone, without the orbital moments that spin–orbit coupling brings. The real moments on neptunium, and their order, may be quite different, or they may vanish.", "r²SCAN puts the filled 5f levels of neptunium too high and the empty ones too low, so the real gap may be much wider than r²SCAN's. The ground state leaves out spin–orbit coupling, which may narrow or close its gap.", "r²SCAN+rVV10 can choose the wrong magnetic order, or give one to a crystal that really has none."], "structure": {"cell": {"a": 6.953, "b": 11.942, "c": 7.978, "beta": 107.17}, "sites": [["Tl", "2a", 0, 0, 0], ["Tl", "4g", 0, 0.3333, 0], ["Mg", "4h", 0, 0.164, 0.5], ["Np", "2d", 0, 0.5, 0.5], ["Se", "4i", 0.2341, 0, 0.7044], ["Se", "8j", 0.2315, 0.3335, 0.6992]], "relaxed_in": "r²SCAN+rVV10", "starting_structure": "a calculated one from the Alexandria database"}, "values": {"sites": {"Tl1": {"Vzz_1e21_V_per_m2": -7.58, "asymmetry": 0.05}, "Tl2": {"Vzz_1e21_V_per_m2": -7.33, "asymmetry": 0.07}, "Mg": {"Vzz_1e21_V_per_m2": 0.169, "asymmetry": 0.05, "Vzz_axis": "at 83° to its shortest bond (to Se)", "isotope": "25Mg", "quadrupole_coupling_size_MHz": 0.815, "highest_NQR_line_MHz": 0.244}, "Np": {"Vzz_1e21_V_per_m2": null}, "Se1": {"Vzz_1e21_V_per_m2": -5.95, "asymmetry": 0.78}, "Se2": {"Vzz_1e21_V_per_m2": 7.29, "asymmetry": 0.41}}}, "ground_state": {"method": "r²SCAN+rVV10", "program": "dft", "energy_above_hull_meV_per_atom": 53, "magnetic_order": "antiferromagnetic"}, "notes_on_the_results": {"notes": ["In 10²¹ V/m², Vzz comes out as +4.47 (asymmetry 0.32) at Np. That isn't given as a value, since the f shell may be partly filled, and this calculation can't be relied on for which of its orbitals are filled."]}, "run_times": {"this_property": ["r²SCAN+rVV10 single point with electric field gradients (24 atoms, 147 k-points, spin-polarised): 11 min on 32 vCPUs (Intel Xeon).", "r²SCAN+rVV10 single point with electric field gradients, 2 runs (24 atoms, 147 k-points, spin-polarised): 75 s to 6.7 min each on 16 vCPUs.", "Together these used 8.1 vCPU-hours."]}}